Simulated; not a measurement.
{"formula": "LaScAu4Al2", "space_group": "R-3m", "property": "optical response and colour of a metal", "method": {"name": "r²SCAN", "program": "dft", "known_error": "In our tests on 21 metals, its reflectance near 633 nm missed the measured one by 4 percentage points in the median, but by 19 to 28 in copper, TiN and AuAl₂, and in an earlier test by 38 in VN."}, "notes": ["The spectrum is that of independent particles, without local fields or spin–orbit coupling. The free electrons' damping isn't calculated, but taken as 0.1 eV. The transitions between bands are smeared by 0.1 eV, and their lifetimes, which would smooth peaks and dips, are left out.", "A reflectance is a flat surface's at normal incidence, and the colour is that of its mirror reflection in daylight. They and ε are means over polarisations. The film is free-standing and has that mean ε, and the sunlight is AM1.5G. The sphere is far smaller than the wavelength, and a value for a range is a mean over photon energy.", "r²SCAN puts the filled d bands of Au too high, so any transitions from them begin too low, in a true metal by some tenths of an eV. r²SCAN misplaces the f levels of La, so the transitions from or to them are unreliable.", "The lowest plasmon is taken as the first energy at which ε₁ rises through zero with an ε₂ under 2, or under 5 if that zero is sharp. The strongest peak of energy loss can lie far higher. Over 8 eV ε₁ often grazes zero, so the plasmon can be many eV wide, and another zero could have counted. Its energy hasn't been tested against measurement."], "values": {"unscreened_plasma_energy_of_free_electrons_eV": 5.01, "least_unscreened_plasma_energy_over_polarisations_eV": 3.85, "polarisation_of_plasmon_and_onset": "across c", "lowest_plasmon_eV": 12.51, "interband_onset_eV": null, "reflectance_percent": {"450 nm": 48, "550 nm": 55, "633 nm": 66, "650 nm": 67}, "permittivity_at_633_nm": {"ε1": -10, "ε2": 14}, "interband_ε2": {"0.5 eV": 52, "0.75 eV": 47, "1 eV": 32, "1.25 eV": 31, "1.5 eV": 24, "2 eV": 13, "3 eV": 9.2, "5 eV": 8.4}, "plasmonic_quality_−ε1/ε2_at_633_nm": 0.72, "colour_CIELAB": {"L*": 80, "a*": 5, "b*": 8, "C*": 10}, "sunlight_absorbed_by_an_opaque_piece_percent": 36, "daylight_through_a_10_nm_film_percent": 35, "width_of_hyperbolic_range_eV": 0.0, "absorption_of_a_small_sphere_in_water_um2_per_um3": {"400 to 700 nm": 23, "700 to 1350 nm": 4.6}, "mean_interband_ε2_from_800_to_2500_nm": 37}, "structure": {"cell": {"a": 4.526, "c": 27.171}, "sites": [["La", "3a", 0, 0, 0], ["Sc", "3b", 0, 0, 0.5], ["Au", "6c", 0, 0, 0.1244], ["Au", "6c", 0, 0, 0.3979], ["Al", "6c", 0, 0, 0.2358]], "relaxed_in": "r²SCAN", "starting_structure": "a calculated one from the Alexandria database"}, "ground_state": {"method": "r²SCAN", "program": "dft", "energy_above_hull_meV_per_atom": 101, "magnetic_order": "none"}, "notes_on_the_results": {"notes": ["The free electrons' plasma energy is 5.01 eV (5.5 across c and 3.8 along c). The plasmon is given for light polarised across c, where the crystal conducts best. That polarisation's ε₁ first rises through zero at 3.30 eV, but with an ε₂ of 7.2 that is too damped to count as a plasmon. The lowest zero that is sharp, or has little loss, is the plasmon at 12.51 eV.", "Up to 8 eV, the mean ε₂ of the transitions between bands has a local peak of 8.7 at 5.2 eV. For light polarised across c, the ε₂ of the transitions between bands is already over 1 at 0.3 eV, the lowest energy that is looked at, so no onset is given. A clear window, in which it stays under 1 just above the plasmon, is looked for only where the plasmon lies under 5 eV.", "At 633 nm, depending on the polarisation, it reflects 68% across c and 62% along c, a contrast of 6 points.", "The absorption of a small sphere of it in water has no strong, clear peak between 0.5 and 5 eV, but rises to 53 μm² per μm³ by 5 eV. The sphere's plasmon needs ε₁ near −3.5 and a small ε₂.", "From 3.30 eV to 3.61 eV, ε₁ is negative for one polarisation and positive for another, and that is the widest of several such stretches. But to count as hyperbolic it has to be larger in size than ε₂ in both, and no such range is 0.05 eV wide. Within that stretch it comes nearest at 3.44 eV, where ε is 1.4 + 8.1i across c and −2.7 + 8.0i along c."]}, "run_times": {"this_property": ["r²SCAN single point with independent-particle optics (8 atoms, 400 k-points, 117 bands, k·p interpolation between the k-points): 92 s on 4 vCPUs (Intel Xeon)."]}}